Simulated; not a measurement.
{"material": "amorphous Sr₀.₇Sc₀.₃O₁.₁₅ on GaN", "family": "amorphous insulators on GaN and silicon carbide", "design": {"channel": "GaN", "host": "Sr", "guest": "Sc", "share": 0.3, "nitrogen": 0}, "what": "one cell of amorphous Sr₀.₇Sc₀.₃O₁.₁₅", "formula": "Sc14Sr33O54", "method": "Quenched from the melt with the learned potential PET-MAD, which also gave the vibrations, and relaxed with its cell in r²SCAN (our DFT code). The gap with vibrations is from one snapshot, so its difference from the gap at rest is noisy. A gap is at Γ. It passes over one filled level for every 20 anions, and up to as many empty ones that are spread over fewer than ten atoms. Our DFT code is version 0.2.0, and VASP is version 6.6.1, in our patched build r10. PET-MAD gives forces in two ways, as the gradient of its energy and by a quicker direct prediction, which needn't agree with it. This cell was quenched with the gradient, and the glasses in the method's own check against measurements with the direct forces. The optical permittivity is from r²SCAN in VASP.", "check_against_measurements": {"summary": "Barriers for holes were compared with 18 photoemission values from three groups, mostly of simple oxides on GaN. A change of insulator within one group's values was 0.63 eV off, against 1.03 eV for predicting no change, but among the metal oxides alone it was hardly better than predicting no change. Barriers for electrons failed the same check (1.6 eV off, no better than no change), and oxynitrides, the interface's own dipole and the other properties are unchecked.", "properties": {"barrier for holes": {"bar": "missed, with an error in a change of 0.63 eV, where 0.5 was allowed and predicting no change gives 1.03", "least_change_taken_as_resolved": "0.65 eV"}}, "failed": {"barrier for electrons": "an error in a change of 1.63 eV, against a bar of 0.50 and 1.60 for predicting no change"}}, "known_limit": "Against 12 measured cases on GaN and SiC, ten of this method's conduction edges were within about 0.8 eV, as often high as low. MgO's was about 3 eV too low, and that of an oxide of Al and Ti 1.5 eV too high. So a change in the barrier for electrons between insulators was no better than predicting none.", "caveats": ["By our own rule, a cell is partly crystallised if its cations' strongest Bragg peak is over half a perfect crystal's. Glassy ones have 0.15 to 0.4 of it, and some lie between.", "The hybrid's gaps of these glasses can miss those of real films by about 2 eV either way. Silica's is 9.9 eV against a measured 8.9 (Afanas'ev and Stesmans, 2000), and MgO's barriers on GaN are 2.3 eV for holes and 0.1 for electrons, against a measured 1.2 and 2.8 (Supardan and colleagues, 2019)."], "quench_ps": 13.8, "partly_crystallised": false, "density_g_cm3": 3.897, "optical_permittivity_zz": 3.227, "gap_ev": {"r2scan": 3.078, "hse06": 4.033, "dielectric_dependent_pbe0": 5.265, "dielectric_dependent_pbe0_with_vibrations": 4.905}, "cations": {"Sc": {"anions_around": 4.357, "median_bond_angstrom": 2.006}, "Sr": {"anions_around": 5.333, "median_bond_angstrom": 2.507}}, "largest_force_left_ev_angstrom": 0.046, "structure_from_learned_potential": {"lattice_angstrom": [[12.401, 0.0, 0.0], [0.0, 12.401, 0.0], [0.0, 0.0, 12.401]], "sites_fractional": [["O", 0.4978, 0.7712, 0.8056], ["Sc", 0.631, 0.3438, 0.236], ["Sr", 0.7, 0.4153, 0.9301], ["Sc", 0.9563, 0.7366, 0.1065], ["Sr", 0.27, 0.0597, 0.2693], ["O", 0.1034, 0.6546, 0.4356], ["Sr", 0.8868, 0.4994, 0.155], ["Sc", 0.2567, 0.6998, 0.0659], ["Sc", 0.8182, 0.1218, 0.3315], ["Sr", 0.6219, 0.6195, 0.2018], ["O", 0.2314, 0.5169, 0.7303], ["O", 0.4294, 0.9721, 0.4127], ["Sr", 0.4819, 0.0874, 0.583], ["Sr", 0.8247, 0.2115, 0.0711], ["O", 0.2064, 0.0712, 0.849], ["O", 0.5631, 0.7703, 0.3181], ["O", 0.0725, 0.1336, 0.6503], ["O", 0.4874, 0.2803, 0.2096], ["Sr", 0.0566, 0.8286, 0.3618], ["O", 0.9368, 0.8549, 0.2219], ["Sr", 0.5618, 0.0837, 0.3159], ["Sc", 0.1622, 0.3868, 0.6739], ["O", 0.5926, 0.9294, 0.6234], ["O", 0.7995, 0.6825, 0.1551], ["O", 0.752, 0.7917, 0.7748], ["Sr", 0.7095, 0.2735, 0.5632], ["O", 0.2805, 0.2732, 0.695], ["Sr", 0.6258, 0.6169, 0.7608], ["O", 0.9506, 0.1325, 0.2458], ["Sr", 0.4425, 0.3111, 0.8032], ["O", 0.3223, 0.7828, 0.5635], ["O", 0.0339, 0.4228, 0.2871], ["Sr", 0.8264, 0.7134, 0.594], ["O", 0.6878, 0.4415, 0.127], ["Sr", 0.8114, 0.9461, 0.9112], ["O", 0.7135, 0.2056, 0.2381], ["O", 0.2017, 0.2382, 0.3269], ["Sc", 0.2425, 0.1636, 0.9793], ["Sr", 0.9578, 0.1911, 0.8028], ["Sr", 0.0666, 0.2663, 0.1644], ["O", 0.8022, 0.6271, 0.4036], ["Sr", 0.0068, 0.9974, 0.1212], ["Sr", 0.773, 0.9957, 0.5611], ["O", 0.2819, 0.8435, 0.324], ["Sr", 0.7764, 0.8104, 0.3141], ["O", 0.0244, 0.3769, 0.761], ["Sc", 0.1708, 0.391, 0.3608], ["O", 0.795, 0.5356, 0.8105], ["O", 0.7941, 0.4482, 0.559], ["Sc", 0.221, 0.1259, 0.7007], ["O", 0.5206, 0.4812, 0.855], ["O", 0.6029, 0.4567, 0.3542], ["Sr", 0.1259, 0.9017, 0.9116], ["O", 0.6288, 0.6392, 0.5699], ["O", 0.9367, 0.355, 0.041], ["O", 0.4594, 0.9785, 0.1656], ["O", 0.1272, 0.7276, 0.1569], ["O", 0.9569, 0.8355, 0.9791], ["O", 0.304, 0.0132, 0.6228], ["Sc", 0.6153, 0.8789, 0.7731], ["O", 0.1229, 0.3866, 0.5164], ["O", 0.7922, 0.3, 0.7559], ["O", 0.2859, 0.7906, 0.9359], ["Sr", 0.4617, 0.8592, 0.9957], ["O", 0.4011, 0.7341, 0.142], ["Sr", 0.3441, 0.3888, 0.1041], ["Sr", 0.2413, 0.6503, 0.3093], ["Sr", 0.3212, 0.8578, 0.7399], ["Sr", 0.0543, 0.176, 0.4577], ["O", 0.2711, 0.5509, 0.0126], ["Sc", 0.4332, 0.8483, 0.2609], ["Sr", 0.4327, 0.35, 0.391], ["O", 0.392, 0.218, 0.9682], ["Sc", 0.6933, 0.537, 0.4676], ["O", 0.977, 0.6022, 0.0123], ["Sc", 0.6976, 0.1731, 0.8014], ["O", 0.927, 0.0858, 0.9708], ["O", 0.8523, 0.1653, 0.4796], ["Sc", 0.878, 0.4485, 0.7082], ["Sr", 0.9203, 0.6821, 0.8471], ["O", 0.1878, 0.0719, 0.0988], ["Sr", 0.0453, 0.9446, 0.613], ["O", 0.7268, 0.9966, 0.3644], ["Sr", 0.9672, 0.5194, 0.4538], ["O", 0.1204, 0.823, 0.7376], ["O", 0.1874, 0.3057, 0.0203], ["O", 0.3002, 0.4629, 0.2981], ["O", 0.8004, 0.0593, 0.7497], ["Sr", 0.3618, 0.5956, 0.8493], ["O", 0.1464, 0.9893, 0.4419], ["O", 0.9056, 0.863, 0.5097], ["O", 0.5509, 0.2153, 0.4569], ["Sr", 0.1498, 0.662, 0.6229], ["Sr", 0.5344, 0.1319, 0.0482], ["Sc", 0.2907, 0.9157, 0.4764], ["O", 0.962, 0.5878, 0.6575], ["O", 0.5749, 0.2042, 0.7085], ["Sr", 0.5183, 0.7867, 0.5105], ["O", 0.6717, 0.2225, 0.9519], ["O", 0.6038, 0.9726, 0.9065], ["Sr", 0.0841, 0.4541, 0.9439]]}, "structure_after_r2scan": {"lattice_angstrom": [[12.216, 0.265, 0.189], [0.265, 12.388, -0.265], [0.189, -0.265, 12.361]], "sites_fractional": [["O", 0.4811, 0.7631, 0.815], ["Sc", 0.6439, 0.3242, 0.2407], ["Sr", 0.713, 0.3998, 0.9348], ["Sc", 0.9525, 0.7356, 0.1028], ["Sr", 0.2758, 0.0639, 0.268], ["O", 0.0922, 0.6615, 0.4236], ["Sr", 0.9065, 0.4889, 0.1459], ["Sc", 0.2301, 0.7197, 0.0613], ["Sc", 0.8348, 0.0725, 0.3196], ["Sr", 0.6517, 0.5988, 0.2366], ["O", 0.2273, 0.5322, 0.7296], ["O", 0.4225, 0.9704, 0.4116], ["Sr", 0.4829, 0.077, 0.5768], ["Sr", 0.8452, 0.2044, 0.0823], ["O", 0.1772, 0.1018, 0.8432], ["O", 0.548, 0.755, 0.3184], ["O", 0.0738, 0.164, 0.6435], ["O", 0.4978, 0.2831, 0.1984], ["Sr", 0.0417, 0.8424, 0.3659], ["O", 0.8983, 0.9219, 0.2527], ["Sr", 0.5588, 0.0814, 0.3101], ["Sc", 0.1695, 0.3985, 0.667], ["O", 0.584, 0.9103, 0.6322], ["O", 0.8191, 0.6781, 0.1762], ["O", 0.7435, 0.78, 0.7871], ["Sr", 0.7135, 0.2618, 0.5353], ["O", 0.2913, 0.2816, 0.6882], ["Sr", 0.6237, 0.6064, 0.7813], ["O", 0.967, 0.1415, 0.2424], ["Sr", 0.4594, 0.2938, 0.7914], ["O", 0.3095, 0.7811, 0.5526], ["O", 0.0347, 0.4218, 0.282], ["Sr", 0.8074, 0.7178, 0.6008], ["O", 0.7159, 0.4182, 0.1378], ["Sr", 0.806, 0.9519, 0.9147], ["O", 0.7221, 0.1778, 0.2399], ["O", 0.2177, 0.25, 0.3278], ["Sc", 0.2586, 0.1631, 0.9691], ["Sr", 0.9845, 0.21, 0.831], ["Sr", 0.0913, 0.2615, 0.1578], ["O", 0.773, 0.6213, 0.4094], ["Sr", 0.0284, 0.9866, 0.1301], ["Sr", 0.7513, 0.9951, 0.5649], ["O", 0.269, 0.8555, 0.3244], ["Sr", 0.7644, 0.8115, 0.3303], ["O", 0.0347, 0.3905, 0.7618], ["Sc", 0.1736, 0.4041, 0.3558], ["O", 0.7981, 0.5289, 0.8226], ["O", 0.7999, 0.4362, 0.5578], ["Sc", 0.219, 0.1401, 0.6935], ["O", 0.5201, 0.4648, 0.8707], ["O", 0.6101, 0.4365, 0.3661], ["Sr", 0.0938, 0.9289, 0.8939], ["O", 0.6117, 0.6234, 0.5919], ["O", 0.9623, 0.3398, 0.0219], ["O", 0.4553, 0.9789, 0.1704], ["O", 0.1024, 0.7645, 0.1666], ["O", 0.9445, 0.8311, 0.9798], ["O", 0.3056, 0.0135, 0.6272], ["Sc", 0.6014, 0.8641, 0.7837], ["O", 0.1272, 0.4117, 0.5125], ["O", 0.8106, 0.3022, 0.7575], ["O", 0.2548, 0.8073, 0.9331], ["Sr", 0.4316, 0.8732, 0.9988], ["O", 0.369, 0.7522, 0.1377], ["Sr", 0.3622, 0.4156, 0.1019], ["Sr", 0.2449, 0.6641, 0.3072], ["Sr", 0.3042, 0.8558, 0.7346], ["Sr", 0.0492, 0.1879, 0.4492], ["O", 0.2633, 0.5665, 0.0149], ["Sc", 0.4266, 0.8509, 0.2641], ["Sr", 0.4249, 0.3448, 0.3853], ["O", 0.4124, 0.1687, 0.9253], ["Sc", 0.6847, 0.5219, 0.4853], ["O", 0.9914, 0.6041, 0.0132], ["Sc", 0.731, 0.1715, 0.7867], ["O", 0.9488, 0.07, 0.9768], ["O", 0.86, 0.1326, 0.4707], ["Sc", 0.8838, 0.4456, 0.7068], ["Sr", 0.9202, 0.6767, 0.845], ["O", 0.2032, 0.0815, 0.0938], ["Sr", 0.0051, 0.9789, 0.6179], ["O", 0.7035, 0.9904, 0.3809], ["Sr", 0.9592, 0.5288, 0.449], ["O", 0.101, 0.8443, 0.72], ["O", 0.2242, 0.3143, 0.0185], ["O", 0.3034, 0.4744, 0.2918], ["O", 0.836, 0.048, 0.7455], ["Sr", 0.3599, 0.5968, 0.8505], ["O", 0.1313, 0.9998, 0.4503], ["O", 0.8853, 0.8577, 0.5083], ["O", 0.5403, 0.2133, 0.4547], ["Sr", 0.1372, 0.6711, 0.6122], ["Sr", 0.5501, 0.1208, 0.0383], ["Sc", 0.278, 0.9222, 0.4787], ["O", 0.9505, 0.5925, 0.6525], ["O", 0.6088, 0.1833, 0.688], ["Sr", 0.5076, 0.7719, 0.5141], ["O", 0.7002, 0.2008, 0.945], ["O", 0.599, 0.9568, 0.9185], ["Sr", 0.108, 0.4559, 0.9382]]}, "run_times": ["r²SCAN and HSE06 on the channel's crystal in our DFT code (4 atoms): 11 s on 16 vCPUs (Intel Xeon).", "melt and quench of the insulator on the channel with PET-MAD, 10 runs (291 atoms): 1,248 to 2,898 s each on 16 vCPUs (AMD EPYC, Intel Xeon).", "r²SCAN relaxation of the stack in our DFT code, 10 runs (381 atoms): 662 to 1,728 s each on 16 vCPUs (Intel Xeon).", "melt, quench and vibrations of the glass with PET-MAD, on its energy's gradient, 6 runs (101 atoms): 3,146 to 3,506 s each on 4 vCPUs (AMD EPYC).", "r²SCAN relaxation of the glass in our DFT code, 6 runs (101 atoms): 205 to 567 s each on 16 vCPUs (AMD EPYC, Intel Xeon).", "levels of the glass in our DFT code, once with HSE06 and twice with dielectric-dependent PBE0, 6 runs (101 atoms): 300 to 724 s each on 16 vCPUs (AMD EPYC, Intel Xeon)."]}